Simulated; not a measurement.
{"formula": "SnSe", "space_group": "Pnma", "property": "point defect", "of": {"defect": "Mg on Sn's site"}, "method": {"name": "r²SCAN+rVV10 supercell at one k-point, searched from several starting structures in PBEsol, corrected for its size, and set against HSE06's band edges, with the energies of the states that are stable or nearly so from a larger supercell of 96 atoms", "program": "VASP 6.6.1, with our DFT code for the band edges and the permittivity, and pydefect 0.10.1 for the correction", "known_error": "This sort of defect wasn't checked systematically, but donors' levels deeper than 0.1 eV were 0.4 eV from measured ones on average, and anion vacancies' 0.6 eV; formation energies were 0.5 eV off for Schottky and Frenkel pairs, nearly all in halides, and a like calculation of neutral oxygen vacancies was 0.8 eV off; those tests had no larger supercell."}, "notes": ["Charges from +2 to −2 were calculated, in a supercell of 48 atoms whose images lie 10.0 Å apart. There, at one mean-value k-point, away from Γ, VASP relaxed 16 defect structures with PBEsol, and then, with r²SCAN+rVV10, the best at each charge that the defect held. A relaxation stops, often at its first step in the second functional, once it is predicted to gain under 4 meV more in the first or 8 meV in the second, and that gain is counted. One that runs out of steps may have up to 50 meV left. The size correction (after Kumagai and Oba) uses a static permittivity of 26 to 37 by axis.", "An electron that might trap itself beside it wasn't sought. Places off the site weren't searched at a charge of 0, and so small an ion may lie lower at one. Only the nearest neighbours are listed, so longer bonds may be left out."], "caution": "The crystal's structure or ground state is in some doubt; see the notes after the results.", "structure": {"cell": {"a": 11.528, "b": 4.121, "c": 4.577}, "sites": [["Sn", "4c", 0.1179, 0.25, 0.1162], ["Se", "4c", 0.3536, 0.25, 0.0145]], "relaxed_in": "r²SCAN+rVV10", "starting_structure": "a calculated one from the Materials Project"}, "values": {"host_band_gap_eV": 1.04, "stable_charges": [0], "transition_levels": [], "formation_energy_with_fermi_level_at_valence_band_top_eV": {"0": 0.91}, "formation_energy_with_fermi_level_in_mid_gap_eV": 0.91, "growth_for_these_energies": {"favours_the_defect": "most", "chemical_potentials_from_elements_at_0_K_eV": {"Mg": -1.99, "Sn": 0.0}, "in_equilibrium_with": ["solid MgSe from the Materials Project"]}}, "ground_state": {"method": "r²SCAN+rVV10", "program": "our DFT code", "energy_above_hull_meV_per_atom": 0, "magnetic_order": "none"}, "notes_on_the_results": {"notes": ["Aligned by the mean electrostatic potential, HSE06's valence-band top lies 0.12 eV below r²SCAN+rVV10's, and its conduction-band bottom 0.06 eV above r²SCAN+rVV10's, whose gap is 0.87 eV with the supercell's settings. These values leave out spin–orbit coupling, which narrows the ground state's gap by 0.03 eV. Unless it is said below, a deep level stays put while those edges move, so its depth changes by that edge's shift.", "With r²SCAN+rVV10, VASP also relaxed the states that are stable or nearly so in a larger supercell, of 96 atoms whose images lie 14.7 Å apart, and corrected them likewise. That changed their energies by +0.03 eV at 0. The results include those changes, while the structures and any other state's energy are the first cell's. Counting from the valence-band top, the first cell alone gave no level in the gap.", "The defect is neutral at every Fermi level, with no level in the gap.", "At a charge of 0, it has 3 Se at 2.54 to 2.57 Å, where Sn had 3 Se at 2.77 Å, and lies 0.4 Å off the site.", "The remaining notes are on the crystal's structure and ground state.", "At its size, the gap in r²SCAN+rVV10 is typically 20 to 40% too narrow, by our tests, and can be under half the real one."]}, "run_times": {"this_property": ["Our DFT code, r²SCAN single point, 2 runs (8 atoms): 13 s (192 k-points) and 19 s (48 k-points) on 4 vCPUs.", "Our DFT code, r²SCAN single point with band energies, 4 runs (8 atoms): from 7 s (96 k-points, bands at 4 k-points) to 11 s (48 k-points, bands at 50 k-points) on 4 vCPUs, summing to 35 s.", "Our DFT code, HSE06 single point with band energies (8 atoms, 72 k-points, bands at 7 k-points): 93 s on 16 vCPUs (AMD EPYC).", "Our DFT code, r²SCAN DFPT Γ-point phonons, permittivity and Born charges with their ground state (8 atoms, 100 k-points, 440-point k-mesh for the density and further k-points of its own for the field's response): 1.7 min on 16 vCPUs (AMD EPYC).", "pydefect, finite-size charge corrections, 15 runs: 2 to 3 s each on 4 vCPUs (AMD EPYC), summing to 31 s.", "Its runs, timed or not, include those on the perfect crystal, and any on an element, but not those behind its hull of competing phases."]}}